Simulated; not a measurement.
{"formula": "NdIr2Ge2", "space_group": "P4/nmm", "property": "orbital make-up of the electronic states", "method": {"name": "r²SCAN, with Löwdin's projections of the states", "program": "our DFT code", "known_error": "In our tests on 61 crystals, our DFT code and VASP agreed within 0.05 eV on a centre and 1 point on a share nine times in ten, but another choice of orbitals often changes a share by 10 to 60% of itself, and typically moves a centre by 0.1 eV, or by 0.3 for an early metal's d and 0.7 for a metal's p."}, "notes": ["Our DFT code projects the states on free atoms' orbitals, made orthogonal by Löwdin's method, and our own script averages over energy, so counts and shares are approximate.", "A shell's centre is the mean energy of the middle 80% of its filled states, over all its element's atoms, and its marks are the means around their 10% and 90% points. Its count includes its share of the bonds, so a formally empty shell has one too.", "Energies are from the Fermi level, and states are counted down to −12 eV, or −17 for Nd 5d, Ge 4s and Ge 4p. A shell may have gaps between its marks, so its centre is a mean and needn't be a level. Weight in a distant band can pull a mark far out, and the centre too.", "Densities of states are of both spins, and are converged to about 5%, except beside narrow peaks and in dips. Those at the Fermi level are averaged over about 0.1 eV, so beside a steep edge they take in its tail.", "The rest of the states lies in shells that aren't named, such as most elements' outer s, or in no orbital, as between the atoms. Most metals' empty p shells aren't projected on, so their neighbours' counts and shares take in part of that weight.", "The d shell of Nd is wide enough to take in part of the neighbours' states, so its weight in the filled states and at the Fermi level can be too high.", "These states are calculated without spin–orbit coupling, which would split Ir 5d.", "The remaining notes are on the crystal's structure and ground state.", "Nd is calculated as trivalent, with its 4f electrons held in the core, so their moment and levels are left out. Its PAW file is pslibrary's, regenerated with an added f projector that was set by agreement with VASP.", "The ground state's values with spin–orbit coupling are our DFT code's without it, plus the changes that VASP finds in r²SCAN, since our DFT code can't add it with our PAW files that hold 4f electrons in the core."], "values": {"filled_shells": {"Nd 5d": {"electrons_per_atom": 2.2, "centre_eV": -2.76, "lower_mark_eV": -8.0, "upper_mark_eV": -0.3}, "Ir 5d": {"electrons_per_atom": 8.1, "centre_eV": -3.04, "lower_mark_eV": -5.4, "upper_mark_eV": -1.3}, "Ge 4s": {"electrons_per_atom": 1.4, "centre_eV": -9.52, "lower_mark_eV": -11.1, "upper_mark_eV": -4.2}, "Ge 4p": {"electrons_per_atom": 2.8, "centre_eV": -4.01, "lower_mark_eV": -6.6, "upper_mark_eV": -0.8}}, "states_at_the_fermi_level_per_eV_per_atom": 0.49, "mean_states_per_eV_per_atom_in_ranges_from_the_fermi_level": {"−1.5 to 0 eV": 0.52, "−0.3 to 0 eV": 0.55, "0 to 0.3 eV": 0.39, "0 to 1.5 eV": 0.42}, "shares_at_the_fermi_level_percent": {"Ir 5d": 36, "Ge 4p": 27, "Nd 5d": 27, "Ge 4s": 3, "the rest": 7}, "states_at_the_fermi_level_per_eV_per_atom_of_its_element": {"Nd 5d": 0.66, "Ir 5d": 0.44, "Ge 4s": 0.043, "Ge 4p": 0.34}}, "structure": {"origin_choice": 2, "cell": {"a": 4.262, "c": 10.059}, "sites": [["Nd", "2c", 0.25, 0.25, 0.255], ["Ir", "2a", 0.75, 0.25, 0], ["Ir", "2c", 0.25, 0.25, 0.6263], ["Ge", "2b", 0.75, 0.25, 0.5], ["Ge", "2c", 0.25, 0.25, 0.8689]], "relaxed_in": "r²SCAN", "starting_structure": "a calculated one from the Materials Project"}, "ground_state": {"method": "r²SCAN", "program": "our DFT code", "energy_above_hull_meV_per_atom": 0, "magnetic_order_without_4f_moments": "none"}, "notes_on_the_results": {"notes": ["Within 1.5 eV of the Fermi level the density of states, per eV and atom and averaged over about 0.1 eV, is highest (0.57) at −0.40 eV. Within 1.5 eV of the Fermi level it is lowest (0.33) at +0.35 eV."]}, "run_times": {"this_property": ["Our DFT code, r²SCAN single point with density of states (10 atoms, 256 k-points, 1,792-point k-mesh for the density of states): 20 s on 16 vCPUs (AMD EPYC)."]}}